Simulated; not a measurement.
{"formula": "C14H12F2N4S2", "space_group": "P-1", "property": "orbital make-up of the electronic states", "method": {"name": "r²SCAN+rVV10, with Löwdin's projections of the states", "program": "our DFT code", "known_error": "In our tests on 61 crystals, our DFT code and VASP agreed within 0.05 eV on a centre and 1 point on a share nine times in ten, but another choice of orbitals often changes a share by 10 to 60% of itself, and typically moves a centre by 0.1 eV, or by 0.3 for an early metal's d and 0.7 for a metal's p."}, "notes": ["Our DFT code projects the states on free atoms' orbitals, made orthogonal by Löwdin's method, and our own script averages over energy, so counts and shares are approximate.", "A shell's centre is the mean energy of the middle 80% of its filled states, over all its element's atoms, and its marks are the means around their 10% and 90% points. Its count includes its share of the bonds, so a formally empty shell has one too.", "Energies are from the valence-band top, and states are counted down to −12 eV. A shell may have gaps between its marks, so its centre is a mean and needn't be a level. Weight in a distant band can pull a mark far out, and the centre too.", "The shares of the highest filled and the lowest empty state are means over any states that are degenerate with them. Those within 0.3 eV can differ, since a flatter band nearby can outweigh that state.", "The rest of the states lies in shells that aren't named, such as most elements' outer s, or in no orbital, as between the atoms.", "The remaining notes are on the crystal's structure and ground state.", "In a crystal of molecules, the gap in r²SCAN+rVV10 was typically 35 to 45% narrower than by G₀W₀ in our tests."], "caution": "Some of these results are doubtful; see the notes after them.", "values": {"filled_shells": {"C 2p": {"electrons_per_atom": 2.7, "centre_eV": -5.6, "lower_mark_eV": -9.9, "upper_mark_eV": -1.8}, "H 1s": {"electrons_per_atom": 0.7, "centre_eV": -5.81, "lower_mark_eV": -10.5, "upper_mark_eV": -3.4}, "N 2p": {"electrons_per_atom": 3.6, "centre_eV": -4.43, "lower_mark_eV": -10.1, "upper_mark_eV": -1.1}, "S 3p": {"electrons_per_atom": 3.9, "centre_eV": -3.16, "lower_mark_eV": -7.0, "upper_mark_eV": -0.3}, "F 2p": {"electrons_per_atom": 5.2, "centre_eV": -6.63, "lower_mark_eV": -9.8, "upper_mark_eV": -3.7}}, "shares_within_0.3_eV_of_the_valence_band_top_percent": {"S 3p": 49, "C 2p": 36, "N 2p": 12, "H 1s": 2, "F 2p": 1, "the rest": 1}, "shares_within_0.3_eV_of_the_conduction_band_bottom_percent": {"C 2p": 65, "N 2p": 18, "S 3p": 8, "H 1s": 1, "F 2p": 1, "the rest": 7}, "shares_of_the_highest_filled_state_percent": {"S 3p": 53, "C 2p": 34, "N 2p": 9, "H 1s": 2, "the rest": 1}, "shares_of_the_lowest_empty_state_percent": {"C 2p": 62, "N 2p": 20, "S 3p": 9, "H 1s": 2, "F 2p": 1, "the rest": 8}}, "structure": {"cell": {"a": 7.938, "b": 8.109, "c": 11.186, "alpha": 104.41, "beta": 93.52, "gamma": 98.32}, "sites": [["C", "2i", 0.0019, 0.2281, 0.0689], ["C", "2i", 0.0392, 0.2434, 0.9518], ["C", "2i", 0.0388, 0.8586, 0.601], ["C", "2i", 0.0681, 0.6878, 0.1193], ["C", "2i", 0.0747, 0.2568, 0.4939], ["C", "2i", 0.1461, 0.7199, 0.8845], ["C", "2i", 0.1585, 0.6485, 0.4155], ["C", "2i", 0.1729, 0.0449, 0.7583], ["C", "2i", 0.215, 0.6397, 0.0723], ["C", "2i", 0.2132, 0.8578, 0.5884], ["C", "2i", 0.2554, 0.6573, 0.9564], ["C", "2i", 0.3756, 0.4232, 0.6306], ["C", "2i", 0.4375, 0.0628, 0.1995], ["C", "2i", 0.4836, 0.0321, 0.7158], ["H", "2i", 0.0358, 0.6699, 0.2084], ["H", "2i", 0.0862, 0.1757, 0.1241], ["H", "2i", 0.1766, 0.7261, 0.7925], ["H", "2i", 0.2024, 0.5579, 0.3397], ["H", "2i", 0.2988, 0.0228, 0.1875], ["H", "2i", 0.3246, 0.387, 0.7103], ["H", "2i", 0.3438, 0.5476, 0.6255], ["H", "2i", 0.4648, 0.202, 0.2401], ["H", "2i", 0.4642, 0.993, 0.3737], ["H", "2i", 0.4858, 0.0344, 0.1085], ["H", "2i", 0.5136, 0.4284, 0.6362], ["H", "2i", 0.4915, 0.8285, 0.244], ["N", "2i", 0.0114, 0.3619, 0.5862], ["N", "2i", 0.0157, 0.9764, 0.7082], ["N", "2i", 0.2799, 0.7554, 0.4978], ["N", "2i", 0.2984, 0.9806, 0.6895], ["S", "2i", 0.2373, 0.194, 0.9015], ["S", "2i", 0.2939, 0.2616, 0.4895], ["F", "2i", 0.3205, 0.5693, 0.1364], ["F", "2i", 0.4008, 0.6105, 0.9159]], "relaxed_in": "r²SCAN+rVV10", "starting_structure": "a measured one from the Crystallography Open Database"}, "ground_state": {"method": "r²SCAN+rVV10", "program": "our DFT code", "energy_above_hull_meV_per_atom": 281, "magnetic_order": "none"}, "notes_on_the_results": {"notes": ["What a shell has below the lowest energy that is counted, as in the 2s bands of N, O and F, is left out, so its count can be short. That limit may run through a band here, so the marks and centres of H 1s and N 2p may depend on it."]}, "run_times": {"this_property": ["Our DFT code, r²SCAN+rVV10 single point with density of states (68 atoms, 48 k-points, 294-point k-mesh for the density of states): 4.3 min on 16 vCPUs (Intel Xeon)."]}}